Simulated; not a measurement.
{"formula": "MnCrF4", "space_group": "P2_1/c", "property": "electronic permittivity and Born charges", "method": {"name": "HSE06 perturbation theory, with the ions held, on the structure from r²SCAN+U (U = 1.7 eV on Mn and 1 eV on Cr), in its magnetic order", "program": "dft", "known_error": "In our tests of HSE06 on 15 magnetic insulators, beside four in which it gave no value or didn't finish, the electronic permittivity was typically 6% from the measured one, and no crystal's mean error was much over 10%, except in two compounds of Eu, whose values were 20 and 51% too high."}, "notes": ["The indices and the reflectance, at normal incidence, hold well below the gap and above the vibrations, and the polarisability is by Clausius and Mossotti's relation. A single permittivity is a mean over directions, and the single index and the reflectance follow from the mean electronic permittivity. The principal indices are listed lowest first, and the birefringence is their spread.", "Tensors have x along a and y in the plane of a and b, and a Born tensor is that of the atom at its site's listed position, with a row for each direction of the field. An element's sites are numbered in the structure's order.", "The structure's stability wasn't tested in HSE06.", "The remaining notes are on the crystal's structure and ground state.", "In our tests on five chlorides and bromides, the gap in r²SCAN with a U was up to 1.5 eV too narrow. We have tested no fluoride, whose gap may be several eV too narrow.", "r²SCAN+U can choose the wrong magnetic order, or give one to a crystal that really has none."], "caution": "The crystal's structure or ground state is in some doubt; see the notes after the results.", "structure": {"cell": {"a": 5.697, "b": 4.83, "c": 6.037, "beta": 109.39}, "sites": [["Mn", "2a", 0, 0, 0], ["Cr", "2d", 0.5, 0, 0.5], ["F", "4e", 0.1633, 0.186, 0.3437], ["F", "4e", 0.3364, 0.7068, 0.6189]], "relaxed_in": "r²SCAN+U (U = 1.7 eV on Mn and 1 eV on Cr)", "starting_structure": "a calculated one from the Alexandria database"}, "values": {"electronic_permittivity": 2.34, "refractive_index": 1.53, "principal_refractive_indices": [1.524, 1.525, 1.543], "birefringence": 0.019, "reflectance_below_the_gap": 0.044, "electronic_polarisability_Å3_per_formula_unit": 5.78, "electronic_permittivity_tensor": [[2.34, 0, 0.03], [0, 2.33, 0], [0.03, 0, 2.36]], "born_charges_e": [{"site": "Mn", "mean": 2.39, "tensor": [[2.46, 0.08, 0.15], [0.04, 2.3, -0.14], [0.11, -0.1, 2.41]]}, {"site": "Cr", "mean": 2.21, "tensor": [[2.3, 0.24, 0.09], [0.25, 2.21, -0.24], [0.14, -0.27, 2.12]]}, {"site": "F1", "mean": -1.15, "tensor": [[-1.17, 0.36, -0.12], [0.35, -1.07, -0.19], [-0.12, -0.18, -1.2]]}, {"site": "F2", "mean": -1.15, "tensor": [[-1.21, -0.49, 0], [-0.48, -1.19, 0.24], [-0.01, 0.24, -1.07]]}]}, "ground_state": {"method": "r²SCAN+U", "program": "dft", "energy_above_hull_meV_per_atom": 15, "magnetic_order": "antiferromagnetic"}, "notes_on_the_results": {"notes": ["The remaining notes are on the crystal's structure and ground state.", "The lowest calculated mixture of competing phases rests on the fitted energy of Cr, with which that metal's compounds are usually off by 0.1 eV for each of its atoms, and seldom by over 0.3. Alloys and other metal-rich compounds of Cr are left out in r²SCAN+U, and one of them might lower the mixture."]}, "run_times": {"this_property": ["HSE06 single point (12 atoms, 30 k-points, spin-polarised): 1.9 min on 16 vCPUs (Intel Xeon).", "HSE06 DFPT permittivity and Born charges with their ground state (12 atoms, 30 k-points, further k-points of its own for the field's response, spin-polarised): 11 min on 16 vCPUs (Intel Xeon).", "Together these used 3.3 vCPU-hours."]}}